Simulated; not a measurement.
{"formula": "AgTiF6", "space_group": "P-1", "property": "surface energy and band edges", "of": {"face": "(0 0 1)", "termination": "half a plane of Ag, with 2 F at 1.29 Å beneath it as cut"}, "method": {"name": "r²SCAN on a slab, with HSE06 for the band edges that are marked so", "program": "dft", "known_error": "Magnets with a gap are untested, and on ten faces of other crystals ionisation energies were on average 0.8 eV too low in r²SCAN and 0.4 eV off in HSE06, and up to 1.7 and 1.1 too low."}, "notes": ["The band edges are the crystal's own, and leave out the face's states in the gap.", "The moments are sizes, for each element's outermost atoms, however deep those lie. Each is within a sphere whose radius is about 0.4 of its atom's shortest bond, so a change in that bond at the face changes the value by that alone.", "The cut leaves half of one plane on each side, and a face that ends in a whole plane can have very different values.", "The cut breaks 13.0 Ag–F (2.11 to 2.46 Å) bonds per nm², for the two new faces together.", "The slab's atoms weren't shaken in DFT, so any distortion that orders the orbitals at the face may have been missed. In our tests with a U on six faces whose ions have a choice of orbitals, shaking lowered two surface energies, by 12 and 23%.", "The slab is bare and stoichiometric. A learned potential (PET-OMat) chose its cut and starting positions, from which r²SCAN relaxed it, with its middle held. A reconstruction may have been missed.", "The remaining notes are on the crystal's structure and ground state.", "r²SCAN can choose the wrong magnetic order, or give one to a crystal that really has none."], "caution": "Some of these results are doubtful; see the notes after them.", "structure": {"cell": {"a": 5.07, "b": 5.2, "c": 5.788, "alpha": 93.59, "beta": 116.8, "gamma": 119.23}, "sites": [["Ag", "1a", 0, 0, 0], ["Ti", "1g", 0, 0.5, 0.5], ["F", "2i", 0.1271, 0.3988, 0.2635], ["F", "2i", 0.1506, 0.2946, 0.7118], ["F", "2i", 0.474, 0.8818, 0.7291]], "relaxed_in": "r²SCAN", "starting_structure": "a measured one from the Crystallography Open Database", "slab": {"atoms": 160, "thickness_A": 24.1, "surface_cell": {"a": 8.86, "b": 10.39, "gamma": 91.7}}}, "values": {"surface_energy_J_per_m2": 0.33, "ionisation_energy_eV": 9.29, "electron_affinity_eV": 8.23, "ionisation_energy_hse06_eV": 10.71, "electron_affinity_hse06_eV": 7.77, "gap_at_face_eV": 0.91, "empty_surface_states_below_conduction_bottom_eV": 0.14, "tensile_surface_stress_averaged_over_directions_N_per_m": -0.9, "outer_atoms_move_out_from_slab_middle_A": {"Ag": -2.21}, "moment_within_spheres_of_topmost_atoms_μB": {"Ag": 0.56}, "their_moment_within_spheres_in_the_crystal_μB": {"Ag": 0.61}}, "ground_state": {"method": "r²SCAN", "program": "dft", "energy_above_hull_meV_per_atom": 0, "magnetic_order": "antiferromagnetic"}, "notes_on_the_results": {"notes": ["Those differ slightly, which adds to the error of any difference between the runs, and can by itself fail a check.", "Relaxing forms new Ag–F bonds of 2.12 Å in place of severed ones.", "It moves Ag atoms by up to 2.3 Å, so the values are of a face that has rearranged, and may no longer end as it was cut.", "The slab was started in the crystal's magnetic order, and no other was tried, but the spins of some Ag atoms near a face turned over.", "The remaining notes are on the crystal's structure and ground state.", "Without a U, the gap in r²SCAN of a compound with moments on an open d shell can be several times too narrow."]}, "run_times": {"this_property": ["The learned potential PET-OMat, first guess at the structure, which DFT may not use (16 atoms): 13 s on 4 vCPUs (Intel Xeon).", "The learned potential PET-OMat, screening and relaxations of candidate slabs, 4 runs: from 3.2 min (at most 96 atoms, 1 face) to 7.9 min (at most 96 atoms, 13 faces) on 16 vCPUs, summing to 19 min.", "r²SCAN relaxation in a fixed cell, 5 runs (spin-polarised, cell with vacuum): from 46 s (80 atoms, 6 k-points, 5 steps) to 7.7 min (160 atoms, 9 k-points, 8 steps) on 16 vCPUs, summing to 18 min.", "r²SCAN single point, 12 runs (spin-polarised): from 6 s (16 atoms, 56 k-points) to 5.9 min (96 atoms, 12 k-points, cell with vacuum) on 16 vCPUs, summing to 22 min.", "r²SCAN single point with band energies, 3 runs (spin-polarised, cell with vacuum): from 2.0 min (80 atoms, 8 k-points, bands at 22 k-points) to 8.9 min (160 atoms, 12 k-points, bands at 17 k-points) on 16 vCPUs (AMD EPYC), summing to 18 min.", "r²SCAN single point with band energies (16 atoms, 32 k-points, bands at 1 k-point, spin-polarised): 33 s on 4 vCPUs (Intel Xeon).", "HSE06 single point with band energies (16 atoms, 32 k-points, bands at 1 k-point, spin-polarised): 55 s on 16 vCPUs (Intel Xeon).", "HSE06 single point, 3 runs (spin-polarised, cell with vacuum): from 2.5 min (48 atoms, 6 k-points) to 11 min (96 atoms, 4 k-points) on 16 vCPUs, summing to 22 min.", "r²SCAN relaxation in a fixed cell (96 atoms, 4 k-points, spin-polarised, cell with vacuum, 12 steps): 26 min on 16 vCPUs (AMD EPYC).", "Together these used 34 vCPU-hours.", "These runs were for 3 cuts of its faces together."]}}